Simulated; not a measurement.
{"formula": "BaNiAtO6", "space_group": "C2", "property": "lattice thermal conductivity", "of": {"temperature_K": 600}, "method": {"name": "the phonons' Boltzmann equation with three-phonon, four-phonon and isotope scattering but none by spins, and wave-like tunnelling between branches, on forces from r²SCAN+U", "program": "The DFT code, phono3py 4.13 and FourPhonon 1.3, with our own scripts for the force constants", "known_error": "In our test of r²SCAN near 300 K on 44 crystals that are bonded in three dimensions, it lay typically 13% above single crystals' measured values and 50% above polycrystals', and one in ten was off by a factor of 2. None of those was a metal or a magnet, or held hydrogen."}, "notes": ["The crystal is taken as perfectly ordered, and any mixing of its elements on one kind of site, as in a solid solution, would usually lower the conductivity, and greatly if their masses differ widely.", "The conductivity is a mean over directions, for the perfect lattice as it is at 0 K, whether or not that survives to this temperature.", "The force constants were fitted to the forces in 158 randomly displaced supercells, with Born charges found by perturbation theory with PBEsol+U, on the crystal as relaxed in that, with a U of 6.2 eV on Ni.", "The forces are those of the ferromagnetic state that was calculated, at 0 K. Heat that the spins carry is left out, and so is their scattering of phonons. That scattering would lower the lattice's part, above all where the spins are disordered. In our test at 300 K, MnF₂, MnO and MnTe, and NiO and Fe₂O₃ with a U, came out at 0.7 to 1.4 times their measured conductivities, but Cr₂O₃ at 3.4 times.", "The strongest bonds set the cubic forces' share, which says little of a loosely held atom.", "The carriers' medians are weighted by the heat that each mode carries, and that of the free path needn't be the product of the other two. These medians follow whichever modes still carry the heat, so more scattering can raise them.", "Branches are counted from the lowest at each wavevector.", "The phonons' mesh has 1,386 wavevectors, and a listed mode's share of the heat is that of all its equivalent wavevectors together. The modes nearest Γ also stand for the longer waves that the mesh misses, so their shares, and those of the lowest frequencies, depend on the mesh.", "Tunnelling between branches is in the conductivity, and is left out of the shares of the heat and of the medians.", "An element's sites are numbered in the order in which the structure lists them.", "The heat capacity and the diffusivity too are the vibrations' alone.", "At is taken as one isotope, and the defects that radioactive decay leaves in a real crystal, which lower its conductivity, are left out.", "Wavevectors q are in the reciprocal axes of the conventional cell. After ≡ comes the shortest equivalent one.", "The vibrations are calculated without spin–orbit coupling, which can shift them with such heavy atoms.", "The remaining notes are on the crystal's structure and ground state.", "Nearly all the compounds of At from which the hull is built are copies of like elements' compounds, so a missing competing phase is likelier than usual.", "Spin–orbit coupling, left out unless a result names it, is strong in At. In our r²SCAN tests it raised four astatides' formation energies by 0.2 eV per At atom, lowered KAtF₄'s by as much, and narrowed the astatides' gaps by up to 0.9 eV.", "In our tests on oxides, the gap in r²SCAN with a U missed measured ones by 0.5 eV on average, and was about as often too wide as too narrow.", "r²SCAN+U can choose the wrong magnetic order, or give one to a crystal that really has none."], "caution": "The crystal's structure or ground state is in some doubt; see the notes after the results.", "values": {"conductivity_W_per_m_K": 2.2, "conductivity_by_axis_W_per_m_K": {"a": 2.6, "b": 2.4, "c": 1.6}, "isotopically_pure_conductivity_W_per_m_K": 2.2, "conductivity_in_100_nm_grains_W_per_m_K": 1.8, "conductivity_by_axis_within_one_100_nm_grain_W_per_m_K": {"a": 2.2, "b": 2.0, "c": 1.3}, "frequency_below_which_heat_is_carried_in_100_nm_grains_cm-1": {"50%": 59, "90%": 202}, "percent_of_heat_by_the_lowest_three_branches_in_100_nm_grains": 75, "lattice_thermal_diffusivity_mm2_per_s": 0.87, "isochoric_heat_capacity_MJ_per_m3_K": 2.5, "heat_carriers": {"median_free_path_nm": 11, "median_speed_km_per_s": 2.3, "median_lifetime_ps": 4.9, "percent_of_heat_capacity_that_carries_half_the_heat": 1.3}, "frequency_below_which_heat_is_carried_cm-1": {"50%": 55, "90%": 147}, "percent_of_heat_by_frequency_cm-1": {"0 to 50": 45, "50 to 100": 39, "100 to 150": 6, "150 to 200": 1, "200 to 250": 2, "250 to 300": 3, "over 300": 4}, "percent_of_heat_by_branch": {"1": 23, "2": 28, "3": 28, "4": 4, "5": 3, "6": 3, "7 to 27": 11}, "modes_that_carry_the_most_heat": [{"branch": 3, "at": "q = (0, 1/7, 0)", "equivalent_wavevectors": 2, "frequency_cm-1": 29, "speed_km_per_s": 5.3, "lifetime_ps": 30, "percent_of_heat": 3.1}, {"branch": 3, "at": "q = (1/11, 1/7, 0)", "equivalent_wavevectors": 4, "frequency_cm-1": 40, "speed_km_per_s": 5.0, "lifetime_ps": 15, "percent_of_heat": 2.5}, {"branch": 3, "at": "q = (0, 0, 1/9)", "equivalent_wavevectors": 2, "frequency_cm-1": 27, "speed_km_per_s": 4.2, "lifetime_ps": 27, "percent_of_heat": 2.2}, {"branch": 3, "at": "q = (1/11, 0, 0)", "equivalent_wavevectors": 2, "frequency_cm-1": 30, "speed_km_per_s": 5.2, "lifetime_ps": 18, "percent_of_heat": 1.9}, {"branch": 2, "at": "q = (0, 1/7, 1/9)", "equivalent_wavevectors": 4, "frequency_cm-1": 23, "speed_km_per_s": 2.9, "lifetime_ps": 28, "percent_of_heat": 1.7}, {"branch": 3, "at": "q = (0, 1/7, 1/9)", "equivalent_wavevectors": 4, "frequency_cm-1": 37, "speed_km_per_s": 4.6, "lifetime_ps": 7.7, "percent_of_heat": 1.2}, {"branch": 1, "at": "q = (0, 1/7, 1/9)", "equivalent_wavevectors": 4, "frequency_cm-1": 19, "speed_km_per_s": 3.0, "lifetime_ps": 17, "percent_of_heat": 1.1}, {"branch": 2, "at": "q = (1/11, 0, 0)", "equivalent_wavevectors": 2, "frequency_cm-1": 16, "speed_km_per_s": 2.7, "lifetime_ps": 36, "percent_of_heat": 1.1}], "heat_capacity_weighted_anharmonic_linewidth_percent_of_frequency": 3.9, "cubic_forces_at_classical_thermal_displacements_percent_of_harmonic": 22, "four_phonon_percent_of_heat_carrying_phonons_scattering": 10, "tunnelling_percent_of_conductivity": 12}, "structure": {"cell": {"a": 5.336, "b": 8.905, "c": 5.854, "beta": 91.77}, "sites": [["Ba", "2a", 0, 0, 0], ["Ni", "2b", 0, 0.6757, 0.5], ["At", "2b", 0, 0.3395, 0.5], ["O", "4c", 0.1208, 0.5192, 0.6863], ["O", "4c", 0.1856, 0.8198, 0.6807], ["O", "4c", 0.1871, 0.2045, 0.7093]], "relaxed_in": "r²SCAN+U (U = 2.4 eV on Ni)", "starting_structure": "a guess, made by putting other elements into another crystal's structure, with its cell estimated from like compounds, by learned potentials and a fit to DFT's volumes"}, "ground_state": {"method": "r²SCAN+U", "program": "dft", "energy_above_hull_meV_per_atom": 62, "magnetic_order": "ferromagnetic", "kind_of_order_is_decided_in_this_method": false}, "notes_on_the_results": {"notes": ["The conductivity would be 11% higher without four-phonon scattering, and unchanged in the relaxation-time approximation.", "Our own correction for the longest sound waves, which phono3py's mesh samples poorly, gives 9% of the conductivity.", "The grains' walls are taken to scatter every phonon. The conductivity in grains includes 0.26 W/(m K) of tunnelling, which was calculated again with the walls' scattering added to the modes' widths. The values by axis within one grain include tunnelling.", "Tunnelling isn't calculated again for the mean values without four-phonon scattering and with one isotope of each element, but is held at 0.26 W/(m K).", "By the fitted force constants, the lowest optical mode at Γ is 87 cm⁻¹, moving the atoms mostly along b, with 72% of its kinetic energy on Ba and 16% on At; and the lowest mode of the waves that double the cell, at q = (1, 0, 1/2) ≡ (0, 1, 1/2), is 33 cm⁻¹, with 42% of its kinetic energy on Ba, 30% on At and 20% on O (11% on O3). Under 40 cm⁻¹ the fit can be off by tens of cm⁻¹, and can hide a weak instability. A mode can be low because its atoms are heavy, so these shares needn't show which atom is held most loosely.", "A separate calculation of its harmonic spectrum, by frozen waves, found no imaginary mode at its own wavevectors.", "The remaining notes are on the crystal's structure and ground state.", "The crystal's relaxation began in space group P312 with 9 atoms in the primitive cell, and didn't keep that symmetry.", "The magnetic order is undecided, since the lowest states are too close to rank with confidence.", "The gap depends on the order: in r²SCAN+U and on the same k-points, another state, with opposed spins and no net moment, has a gap that is 0.08 eV wider."]}, "run_times": {"this_property": ["Drawing of randomly displaced supercells: 1 s on 4 vCPUs (AMD EPYC).", "r²SCAN+U single point, 152 runs (spin-polarised): from 22 s (27 atoms, 16 k-points) to 5.0 min (45 atoms, 9 k-points) on 16 vCPUs, summing to 3.3 h.", "r²SCAN+U single point, 10 runs (27 atoms, 12 k-points, spin-polarised): 2.1 to 2.3 min each on 4 vCPUs (Intel Xeon), summing to 22 min.", "PBEsol+U single point, 5 runs (9 atoms, spin-polarised): from 15 s (45 k-points, light settings) to 2.2 min (384 k-points) on 4 vCPUs (Intel Xeon), summing to 3.6 min.", "PBEsol+U search for the lowest filling of the orbitals, 2 runs (9 atoms, 3×3×3 k-mesh, spin-polarised, light settings): 8 to 11 s each on 4 vCPUs (Intel Xeon).", "PBEsol+U relaxation, 3 runs (9 atoms, spin-polarised): from 19 s (300 k-points, 2 steps) to 68 s (144 k-points, 9 steps) on 16 vCPUs (AMD EPYC), summing to 2.1 min.", "PBEsol+U single point with band energies (9 atoms, 300 k-points, bands at 277 k-points, spin-polarised): 79 s on 16 vCPUs (Intel Xeon).", "PBEsol+U single point with band energies (9 atoms, 300 k-points, bands at 26 k-points, spin-polarised): 89 s on 4 vCPUs (Intel Xeon).", "PBEsol+U DFPT permittivity and Born charges with their ground state (9 atoms, 300 k-points, 600-point k-mesh for the field's response in a reduced basis, 1,200-point k-mesh for the sum of the electric susceptibility, spin-polarised): 4.9 min on 16 vCPUs (AMD EPYC).", "phono3py and FourPhonon, phonon Boltzmann transport with three-phonon scattering and randomly sampled four-phonon processes, after a fit of force constants to given forces (9 atoms, 1,386 three-phonon q-points): 8.2 min on 16 vCPUs (AMD EPYC).", "Together these used 58 vCPU-hours."]}}